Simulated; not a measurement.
{"formula": "Rb3TlS3", "space_group": "C2/m", "property": "electric field gradients and quadrupole couplings", "method": {"name": "r²SCAN+rVV10", "program": "dft", "known_error": "In our tests on 74 crystals, 83 quadrupole couplings of various elements lay typically 10% from the measured ones, and within 25% four times in five, though small ones can be far off."}, "notes": ["The gradients are for atoms at rest. Vzz is the tensor's principal value of largest size. A coupling is the size of eQVzz/h, for the isotope's tabulated quadrupole moment Q (Stone, IAEA, INDC(NDS)-0833, 2021). A site's number counts its element's sites in the structure's order.", "Spin–orbit coupling is left out, which can move the gradients at and beside Tl. In our tests it moved some heavy elements' by next to nothing, and Bi's in Bi₂Se₃ by over half.", "We haven't compared a gradient at Tl with measurement, so the known error doesn't cover it.", "The remaining notes are on the crystal's structure and ground state.", "The gap in r²SCAN+rVV10 is typically 20 to 30% too narrow, by our tests."], "caution": "Some of these results are doubtful; see the notes after them.", "structure": {"cell": {"a": 9.038, "b": 13.57, "c": 7.864, "beta": 100.51}, "sites": [["Rb", "4g", 0, 0.1748, 0], ["Rb", "4h", 0, 0.2387, 0.5], ["Rb", "4i", 0.3894, 0, 0.147], ["Tl", "4i", 0.1849, 0, 0.6484], ["S", "4i", 0.0994, 0, 0.3145], ["S", "8j", 0.1942, 0.3474, 0.2201]], "relaxed_in": "r²SCAN+rVV10", "starting_structure": "a calculated one from the Open Quantum Materials Database"}, "values": {"sites": {"Rb1": {"Vzz_1e21_V_per_m2": 0.53, "asymmetry": 0.53, "Vzz_axis": "at 50° to its shortest bond (to S)", "isotope": "87Rb", "quadrupole_coupling_size_MHz": 1.73, "highest_NQR_line_MHz": 0.903}, "Rb2": {"Vzz_1e21_V_per_m2": 3.21, "asymmetry": 0.96, "Vzz_axis": "along b", "isotope": "87Rb", "quadrupole_coupling_size_MHz": 10.4, "highest_NQR_line_MHz": 5.93}, "Rb3": {"Vzz_1e21_V_per_m2": 3.1, "asymmetry": 0.91, "Vzz_axis": "at 62° to its shortest bond (to S)", "isotope": "87Rb", "quadrupole_coupling_size_MHz": 10.0, "highest_NQR_line_MHz": 5.65}, "Tl": {"Vzz_1e21_V_per_m2": 27.3, "asymmetry": 0.59}, "S1": {"Vzz_1e21_V_per_m2": -9.87, "asymmetry": 0.79, "isotope": "33S", "quadrupole_coupling_size_MHz": 16.6, "highest_NQR_line_MHz": 9.1}, "S2": {"Vzz_1e21_V_per_m2": 14.7, "asymmetry": 0.12, "isotope": "33S", "quadrupole_coupling_size_MHz": 24.6, "highest_NQR_line_MHz": 12.3}}}, "ground_state": {"method": "r²SCAN+rVV10", "program": "dft", "energy_above_hull_meV_per_atom": 0, "magnetic_order": "none"}, "notes_on_the_results": {"notes": ["Where the asymmetry is near 1, Vzz's sign and axis say little."]}, "run_times": {"this_property": ["r²SCAN+rVV10 single point with electric field gradients (14 atoms, 96 k-points): 10 s on 16 vCPUs (AMD EPYC)."]}}